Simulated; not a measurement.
{"formula": "Bi2CoO5", "space_group": "C2/c", "property": "magnetic ordering temperature, exchange couplings and magnons", "method": {"name": "r²SCAN linear response, with a classical Monte Carlo", "program": "The DFT code and UppASD 6.0.2"}, "notes": ["These values belong to the calculated collinear order, which may well not be the real one, and another order would have others.", "The spins are turned slightly, with all the electrons free to relax, and the energy is mapped on E = −Σ J e·e over pairs of unit vectors, so a positive J favours parallel spins.", "The response leaves out the U with which the crystal was relaxed.", "The model leaves out anisotropy, which can hold a collinear order against a small gain.", "The Curie–Weiss temperature is much rougher than an ordering temperature, and can have the wrong sign where couplings compete.", "A coupling's neighbours are the number of such pairs that an atom of its first site has, on average.", "With the same couplings, quantum spins S would have mean-field and Curie–Weiss temperatures (S + 1)/S times as large as these classical ones.", "An element's sites are numbered as they come in the structure.", "The values leave out spin–orbit coupling.", "The remaining notes are on the crystal's structure and ground state.", "A non-collinear magnetic order, of which none was calculated, may be lower.", "In our tests on oxides, the gap in r²SCAN with a U missed measured ones by 0.5 eV on average, and was about as often too wide as too narrow.", "r²SCAN+U can choose the wrong magnetic order, or give one to a crystal that really has none."], "caution": "Some of these results are doubtful; see the notes after them.", "values": {"neel_temperature_K": null, "mean_field_temperature_K": null, "curie_weiss_temperature_K": -134, "model_keeps_the_order": false, "magnon_bandwidth_meV": null, "mean_spins_with_what_they_induce_μB": {"Co": 3.85}, "chief_couplings": [{"pair": "Co–Co", "distance_Å": 4.04, "neighbours": 1, "spins": "opposed", "J_meV": 2.2}, {"pair": "Co–Co", "distance_Å": 4.29, "neighbours": 2, "spins": "parallel", "J_meV": 5.3}, {"pair": "Co–Co", "distance_Å": 5.63, "neighbours": 1, "spins": "opposed", "J_meV": -3.0}, {"pair": "Co–Co", "distance_Å": 6.2, "neighbours": 1, "spins": "opposed", "J_meV": -18.7}, {"pair": "Co–Co", "distance_Å": 6.93, "neighbours": 4, "spins": "parallel", "J_meV": -2.2}, {"pair": "Co–Co", "distance_Å": 7.6, "neighbours": 2, "spins": "opposed", "J_meV": -3.7}, {"pair": "Co–Co", "distance_Å": 9.49, "neighbours": 1, "spins": "opposed", "J_meV": -6.3}, {"pair": "Co–Co", "distance_Å": 9.49, "neighbours": 2, "spins": "parallel", "J_meV": -0.2}]}, "structure": {"cell": {"a": 15.696, "b": 6.93, "c": 10.835, "beta": 123.01}, "sites": [["Bi", "8f", 0.0365, 0.2309, 0.4801], ["Bi", "8f", 0.1413, 0.38, 0.8468], ["Co", "8f", 0.1974, 0.1152, 0.3059], ["O", "8f", 0.0106, 0.3614, 0.8822], ["O", "8f", 0.0957, 0.0263, 0.1154], ["O", "8f", 0.1289, 0.3063, 0.3291], ["O", "8f", 0.1837, 0.367, 0.684], ["O", "8f", 0.2125, 0.0869, 0.9321]], "relaxed_in": "r²SCAN+U (U = 2.3 eV on Co)", "starting_structure": "a calculated one from the Alexandria database"}, "ground_state": {"method": "r²SCAN+U", "program": "dft", "energy_above_hull_meV_per_atom": 133, "magnetic_order": "antiferromagnetic"}, "notes_on_the_results": {"notes": ["In this calculation it is an insulator, with a gap of 0.31 eV. That is judged on a k-mesh, between whose points so narrow a gap may close. The moments on O2 (0.19 μB), O3 (0.25 μB), O4 (0.22 μB) and O5 (0.20 μB) count as induced, and not as spins. Induced moments are by Hirshfeld's partitioning.", "All of one atom's couplings add up to: Co +34.1 meV. In such a sum each counts as positive where it favours this order. The model fades them out between 7 and 14 Å, and each sum is of the faded ones, though the chief couplings are given whole. In the model, parallel spins lie 34 meV per spin above this order, with the structure held.", "Cooled in UppASD, the model ends in a spiral or canted state, 4.2 meV per spin below this order. That gain is 19.8% of the cooled state's energy. In that state the Co–Co pairs at 4.29 Å that are parallel in this order have a mean cosine of 0.00, and the Co–Co pairs at 6.93 Å that are parallel in this order have a mean cosine of −0.98.", "In a classical Monte Carlo (UppASD) the cooled state orders at 95 K, against 165 K in mean field. Since that state isn't the collinear order that was calculated, neither of its temperatures is given as a value. Couplings from small turns may not hold so far from the calculated order, so they suggest only that turning some spins would lower it.", "The response is on a k-mesh of 45 points, with a smearing of 0.05 eV.", "The remaining notes are on the crystal's structure and ground state.", "The ground state's band edges weren't searched for again with spin–orbit coupling, so its gap with that may be too wide."]}, "run_times": {"this_property": ["r²SCAN single point (64 atoms, 18 k-points, spin-polarised, light settings): 85 s on 16 vCPUs (AMD EPYC).", "r²SCAN single point with exchange couplings (64 atoms, 45 k-points, spin-polarised): 9.7 min on 60 vCPUs (Intel Xeon).", "UppASD, classical Heisenberg Monte Carlo temperature scan with the model's ground state (8 spins and 396 couplings per cell, supercells of some thousands of spins): 2.4 min on 2 vCPUs (AMD EPYC).", "Together these used 10 vCPU-hours."]}}